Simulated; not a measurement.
{"formula": "C6H2KN3O7", "space_group": "P2_1/m", "property": "Seebeck coefficient against doping and temperature", "of": {"carriers": "holes"}, "method": {"name": "Boltzmann equation at a constant relaxation time, on HSE06's bands with spin–orbit coupling, as our own script fitted them to its levels and r²SCAN's", "program": "The DFT code and BoltzTraP2 26.3.1", "known_error": "In our only tests with gaps over 1 eV in r²SCAN, on three oxides and TiCoSb, whose gaps reach 2.2 eV, it fell short of all 14 measured coefficients, typically by a third."}, "notes": ["BoltzTraP2 interpolated the bands from 704 k-points that symmetry leaves distinct, and misses further points near the edges by about 2 meV.", "Each mass is that of one parabolic band with as many holes and the same conductivity or Seebeck coefficient.", "While one sign of carrier conducts, the coefficient depends on how the relaxation time changes with energy, and not on its length. The second set of values has scattering in proportion to the density of states, which in doped crystals missed measurements by more, nearly always falling short, and sometimes had the wrong sign.", "Doping only moves the Fermi level in the static crystal's bands, which is crude at 10²¹ per cm³. Phonon drag and polarons are left out, and whether the crystal can be so doped or so heated isn't calculated.", "The remaining notes are on the crystal's structure and ground state.", "The gap in r²SCAN+rVV10 is typically 20 to 30% too narrow, by our tests."], "caution": "Some of these results are doubtful; see the notes after them.", "structure": {"cell": {"a": 4.271, "b": 10.503, "c": 9.555, "beta": 100.42}, "sites": [["K", "2e", 0.0406, 0.25, 0.3589], ["C", "2e", 0.2482, 0.25, 0.9032], ["C", "2e", 0.5651, 0.25, 0.6635], ["C", "4f", 0.3314, 0.1342, 0.8488], ["C", "4f", 0.4911, 0.1342, 0.7365], ["O", "2e", 0.661, 0.25, 0.5491], ["O", "4f", 0.0049, 0.1468, 0.0662], ["O", "4f", 0.2099, 0.5073, 0.3854], ["O", "4f", 0.4549, 0.5841, 0.7266], ["N", "2e", 0.0769, 0.25, 0.0187], ["N", "4f", 0.4177, 0.512, 0.3117], ["H", "4f", 0.2728, 0.0452, 0.895]], "relaxed_in": "r²SCAN+rVV10", "starting_structure": "a measured one from the Crystallography Open Database"}, "values": {"seebeck_coefficient_microvolt_per_K": null}, "ground_state": {"method": "r²SCAN+rVV10", "program": "dft", "energy_above_hull_meV_per_atom": 652, "magnetic_order": "none"}, "notes_on_the_results": {"notes": ["The fit to HSE06's levels misses by more than our check allows. So the figures are only a guide, and aren't counted as this crystal's values.", "The bands are r²SCAN's, corrected by a fit to HSE06's own levels at 61 k-points. Near the edges the fit misses a point that is left out of it by about 35 meV, on average.", "The bands have a gap of 2.66 eV, against a gap of 1.97 eV in r²SCAN with spin–orbit coupling.", "Within 0.3 eV of their top, the valence bands have maxima at the zone-boundary point k = (0.5, 0, −0.5) (one valley), at the zone-boundary point k = (0.5, 0.5, −0.5) (one valley, 0.05 eV lower), at a point near k = (0.36, 0, −0.48) (2 valleys, 0.06 eV lower), at a point near k = (0.23, 0, −0.23) (2 valleys, 0.20 eV lower) and further off at other points. Here k is in the reciprocal axes of the conventional cell. Near the valence band's top the fit misses one of HSE06's own levels by 316 meV, so a valley there may be only the fit's, and the holes' masses and coefficients may be well off. Valleys with a barrier of under 15 meV between them count as one.", "The values without an axis are for grains of all orientations side by side. In so low a symmetry the axes are the conductivity's principal ones, which are found anew at each doping and temperature. It can conduct under 5% as well along the third as it does at best, so the coefficient there is of little use.", "The highest power factor is sought among the dopings of 10¹⁷ to 10²¹ per cm³ that give the coefficient the carriers' own sign, and leave the Fermi level within 0.5 eV of the gap. At 300, 600 and 900 K it is still rising at one of those limits.", "The remaining notes are on the crystal's structure and ground state.", "Its volume ends 7% smaller and its cell's c ends 7% shorter than in the measured structure from which it began."]}, "run_times": {"this_property": ["r²SCAN single point (38 atoms, 24 k-points): 14 s on 4 vCPUs (AMD EPYC).", "r²SCAN single point (38 atoms, 96 k-points): 13 s on 16 vCPUs (AMD EPYC).", "r²SCAN single point with band energies, 3 runs (38 atoms, 24 k-points): from 9 s (bands at 15 k-points) to 20 s (bands at 87 k-points) on 16 vCPUs (AMD EPYC), summing to 41 s.", "r²SCAN+SOC single point with band energies, 14 runs (38 atoms, 24 k-points): from 23 s (bands at 36 k-points) to 3.0 min (bands at 67 k-points) on 16 vCPUs, summing to 16 min.", "Gaussian-process model of a hybrid's correction to the bands, 5 runs: 2 to 7 s each on 4 vCPUs (AMD EPYC), summing to 20 s.", "HSE06+SOC single point with band energies, 8 runs (38 atoms, 12 k-points, light settings): from 66 s (bands at 9 k-points) to 2.5 min (bands at 6 k-points) on 32 vCPUs, summing to 16 min.", "BoltzTraP2, band interpolation and Boltzmann transport (38 atoms, 10 bands, 704 irreducible k-points): 20 s on 4 vCPUs (AMD EPYC).", "BoltzTraP2, band interpolation and search for valleys (38 atoms, 10 bands, 704 irreducible k-points): 18 s on 4 vCPUs (AMD EPYC).", "Together these used 13 vCPU-hours."]}}